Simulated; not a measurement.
{"formula": "ScZr4N4", "space_group": "I4/m", "property": "electric field gradients and quadrupole couplings", "method": {"name": "r²SCAN", "program": "dft", "known_error": "In our tests on 74 crystals, 83 quadrupole couplings of various elements lay typically 10% from the measured ones, and within 25% four times in five, though small ones can be far off."}, "notes": ["The gradients are for atoms at rest. Vzz is the tensor's principal value of largest size. A coupling is the size of eQVzz/h, for the isotope's tabulated quadrupole moment Q (Stone, IAEA, INDC(NDS)-0833, 2021)."], "caution": "Some of these results are doubtful; see the notes after them.", "structure": {"cell": {"a": 7.266, "c": 4.57}, "sites": [["Sc", "2a", 0, 0, 0], ["Zr", "8h", 0.1879, 0.3891, 0], ["N", "8h", 0.0992, 0.7013, 0]], "relaxed_in": "r²SCAN", "starting_structure": "a calculated one from the Alexandria database"}, "values": {"sites": {"Sc": {"Vzz_1e21_V_per_m2": 3.67, "asymmetry": 0.0, "Vzz_axis": "along c", "isotope": "45Sc", "quadrupole_coupling_size_MHz": 19.5, "highest_NQR_line_MHz": 4.19}, "Zr": {"Vzz_1e21_V_per_m2": 1.84, "asymmetry": 0.0, "isotope": "91Zr", "quadrupole_coupling_size_MHz": 7.83, "highest_NQR_line_MHz": 2.35}, "N": {"Vzz_1e21_V_per_m2": -0.69, "asymmetry": 0.78, "isotope": "14N", "quadrupole_coupling_size_MHz": 0.341, "highest_NQR_line_MHz": 0.322}}}, "ground_state": {"method": "r²SCAN", "program": "dft", "energy_above_hull_meV_per_atom": 45, "magnetic_order": "none"}, "notes_on_the_results": {"notes": ["At Zr and N, a coarser mesh of k-points may change the gradient by up to a quarter, or by 0.04 × 10²¹ V/m² where it is small."]}, "run_times": {"this_property": ["r²SCAN single point with electric field gradients, 2 runs (9 atoms): 7 s (2,048 k-points) and 12 s (4,000 k-points) on 16 vCPUs (AMD EPYC)."]}}